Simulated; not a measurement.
{"subject": "Segregation of C as an interstitial to the metastable form of the coincidence interface of C54 TiSi2(001) with N-terminated wurtzite AlN(000-1)", "series": ["Guests as interstitials at the metastable form of the coincidence interface of C54 TiSi2(001) with N-terminated wurtzite AlN(000-1), in which the guest changes", "C as an interstitial at the interfaces of TiSi2 (C54), in which the other material or the faces that meet changes"], "method": "Plane-wave PAW r²SCAN, at a cutoff of 510 eV, with no spin–orbit coupling, zero-point energy or entropy. The periodic cell has 153 sites and one guest for every 0.79 nm² of the interface, 9.5 Å from its images. Its size is fixed, and its second interface, whose atoms are held, is 14.9 Å away across the TiSi2. The learned potential PET-MAD proposed forms at the interface from 66 starts. r²SCAN relaxed 6 of those forms, mostly the likeliest to be lowest. The perfect crystal, in a cell of 96 sites, was searched likewise. Throughout, the perfect crystal included, the guest is an added atom. It may prefer another sort of site, which isn't compared here. A guest beside a vacancy wasn't tried, and a large one may lie lower there. Nor was it tried on the sites of the AlN or inside that, where it may lie lower. Relaxations ran to 0.015 eV/Å, looser than the program's default, on 6 k-points with a Gaussian smearing of 0.25 eV. Each energy is a single point on 31 k-points, at a smearing of 0.15 eV, with a search for lower electronic states, extrapolated to no smearing. In those the program solves a few k-points and interpolates to the rest, which isn't its default, and the search's trials take a coarser mesh. The other cells' meshes are about as dense. The other methods are such single points on r²SCAN's lowest structures, scaled to their own volume of TiSi2: PBEsol (480 eV, lengths × 0.996) and RPBE (480 eV, lengths × 1.0114). Neighbours are an element's atoms up to 1.25 times as far as its nearest. A segregation energy is a form's energy less that of the guest's lowest form in the perfect crystal, so a negative one means that the interface binds it. Whether the guest would dissolve or precipitate isn't tested.", "known_errors": "In our tests on 6 cases at interfaces, twice the area moved the lowest segregation energy by 0.04 eV on average (8% of the mean size, and at most 0.11 eV), and the change in the work of separation by 0.07 eV on average (8% of the mean size, and at most 0.18 eV). Harder searches on other potentials found a form over 0.05 eV lower, in the bulk or at the interface, in none of 20 random cases, and on the faces in 4 of 20. None of those tests had a compound wire or SiO2. An added guest in a conducting compound has many forms. ", "lab_check": "Too few measurements could be compared to pass or fail our segregation energies at interfaces. Against the only one, a loosely measured enthalpy at Al's interface with Al₂O₃, r²SCAN bound the guest too weakly, by 57% of the measured size.", "clean_interface": {"method": "r²SCAN", "surface_cells_of_wire_and_partner": [4, 9], "angle_between_their_shortest_lattice_vectors_deg": 0.1, "wire_strain_percent": 0, "partner_principal_strains_percent": [2.5, 1.9], "wire_thickness_A": 14.9, "partner_thickness_A": 10.2, "wire_atoms_in_a_full_layer": 12, "wire_atoms_added_at_the_interface": -3, "wires_outer_layers": [{"atoms": 9, "spacing_from_the_partners_first_layer_A": 1.87}], "pairs_across_the_interface": {"Si-Al": {"shortest_A": 2.66, "within_2.78_A": {"pairs_per_nm2": 3.8, "mean_A": 2.71}}, "Si-N": {"shortest_A": 1.8, "within_2.18_A": {"pairs_per_nm2": 7.6, "mean_A": 1.87}}, "Ti-Al": {"shortest_A": 2.87, "within_3.37_A": {"pairs_per_nm2": 10.2, "mean_A": 3.08}}, "Ti-N": {"shortest_A": 2.07, "within_2.77_A": {"pairs_per_nm2": 3.8, "mean_A": 2.09}}}, "work_of_separation_J_m2": 3.41, "parted_face": "The faces keep the interface's own arrangement or number of atoms, so they aren't both perfect.", "work_of_adhesion_against_a_perfect_face_J_m2": 3.21, "work_of_parting_one_layer_within_the_wire_J_m2": 2.77, "found_by": "learned potentials' searches over translations and the number of the wire's formula units, with the lowest forms relaxed in r²SCAN. The orientation and termination were chosen, and the interface was kept sharp."}, "doubts": ["Some of these results are doubtful; see the notes after them."], "in_the_perfect_crystal": [{"form": "interstitial", "r²SCAN": {"nearest_site_of_the_clean_cell_A": 1.63, "guest_to_neighbours_A": {"Si": [1.92, 1.92, 2.01, 2.01], "Ti": [2.51, 2.51, 2.57, 2.58]}, "guest_Voronoi_volume_A3": 8.9, "largest_move_of_the_host_A": 0.31, "guest_Bader_charge_e": -2.71}}, {"form": "interstitial", "r²SCAN": {"nearest_site_of_the_clean_cell_A": 1.44, "guest_to_neighbours_A": {"Si": [1.78, 1.78], "Ti": [1.89, 2.27, 2.27]}, "guest_Voronoi_volume_A3": 9.2, "largest_move_of_the_host_A": 0.36, "guest_Bader_charge_e": -2.47, "above_the_lowest_eV": 0.48}}], "at_the_interface": [{"form": "interstitial, 1.6 Å from the plane", "such_places_per_nm2": 1.27, "r²SCAN": {"nearest_site_of_the_clean_cell_A": 1.53, "guest_to_neighbours_A": {"Si": [1.85, 2.07], "Ti": [2.07, 2.11, 2.22]}, "guest_Voronoi_volume_A3": 10.9, "largest_move_of_the_host_A": 0.56, "guest_Bader_charge_e": -2.29, "segregation_energy_eV": -2.05}}, {"form": "interstitial, 1.5 Å from the plane", "such_places_per_nm2": 1.27, "r²SCAN": {"nearest_site_of_the_clean_cell_A": 1.45, "guest_to_neighbours_A": {"Si": [1.85, 2.08], "Ti": [2.04, 2.18, 2.28]}, "guest_Voronoi_volume_A3": 10.9, "largest_move_of_the_host_A": 0.42, "guest_Bader_charge_e": -2.28, "segregation_energy_eV": -1.72}}, {"form": "interstitial, 1.5 Å from the plane", "such_places_per_nm2": 1.27, "r²SCAN": {"nearest_site_of_the_clean_cell_A": 1.15, "guest_to_neighbours_A": {"Si": [1.84, 1.85, 1.92], "Ti": [2.2, 2.23]}, "guest_Voronoi_volume_A3": 10.2, "largest_move_of_the_host_A": 0.74, "guest_Bader_charge_e": -2.69, "segregation_energy_eV": -1.65}}, {"form": "interstitial, 1.4 Å from the plane", "such_places_per_nm2": 1.27, "r²SCAN": {"nearest_site_of_the_clean_cell_A": 1.94, "guest_to_neighbours_A": {"Si": [1.89, 1.97, 2.03], "Ti": [2.19, 2.22]}, "guest_Voronoi_volume_A3": 10.6, "largest_move_of_the_host_A": 0.43, "guest_Bader_charge_e": -2.53, "segregation_energy_eV": -1.63}}, {"form": "interstitial, 1.6 Å from the plane", "such_places_per_nm2": 1.27, "r²SCAN": {"nearest_site_of_the_clean_cell_A": 1.67, "guest_to_neighbours_A": {"Si": [1.87, 1.87, 1.91], "Ti": [2.18, 2.23]}, "guest_Voronoi_volume_A3": 10.3, "largest_move_of_the_host_A": 1.25, "guest_Bader_charge_e": -2.68, "segregation_energy_eV": -1.32}}], "lowest_form": {"segregation_energy_eV": {"r²SCAN": -2.05, "PBEsol": -1.94, "RPBE": -1.93}, "agreement": "The methods agree on the sign. In r²SCAN, PBEsol and RPBE the interface binds the guest. They span 0.12 eV, or 6% of the largest."}, "cohesion": {"method": "The cell is parted between its two materials by 13 Å of vacuum, with a dipole correction, and relaxed. The change in the work of separation is the guest's energy on the faces less that in its lowest form at the interface (Rice and Wang's measure), so a positive one strengthens it and a negative one embrittles it. This is ideal brittle parting, with no plasticity, and it matters only as far as the guest gathers there. r²SCAN relaxed 9 of the potential's forms on the faces. The two materials stay joined at the cell's second interface.", "lab_check": "This sort missed its lab check, of the sign of a guest's effect on adhesion. With the guest in the lowest form that counted on either face, r²SCAN (in some cases r²SCAN+rVV10) had the right sign in 12 of 13 cases where it lowers a measured adhesion, and in 6 of 11 where it raises one (3 of 11 before we found values on oxides' faces unsound, and stopped counting them). With the guest kept on the wire's face those were 9 of 13 and 9 of 11. Most of the measurements are loose, and a bare face can be far more reactive than a real one.", "doubts": ["Some of these results are doubtful; see the notes after them."], "with_the_guest_on_the_face_of_the_wire": {"form": "added, 0.7 Å beneath the outermost plane of the face of TiSi2, though open to the vacuum", "r²SCAN": {"guest_to_neighbours_A": {"Si": [1.85, 1.86], "Ti": [2.15, 2.21, 2.34]}, "largest_move_of_the_host_A": 1.25, "guest_Bader_charge_e": -2.43, "change_in_work_function_eV": 0.11, "segregation_energy_eV": -2.38}}, "with_the_guest_on_the_face_of_the_other_material": {"form": "added, 0.3 Å beyond the outermost plane of the face of AlN", "r²SCAN": {"guest_to_neighbours_A": {"N": [1.38, 1.4, 1.42]}, "largest_move_of_the_host_A": 0.6, "guest_Bader_charge_e": 1.12, "change_in_work_function_eV": 0.58, "segregation_energy_eV": -2.95}, "change_in_work_of_separation_eV_per_guest": {"r²SCAN": -0.9, "PBEsol": -1.98, "RPBE": -1.47}}, "notes_on_the_results": {"doubts": ["In r²SCAN, PBEsol and RPBE, on the faces, the cell without the guest is magnetic, and the guest can change its moments.", "The clean TiSi2 parts more easily within itself, so this isn't where the joint would break, and its own atoms may also gain by staying on the other face.", "So its faces are metastable, and the value of a guest that disturbs them is unsure by up to about 0.4 eV."]}}, "structure": {"about": "The lowest form at the interface, relaxed in r²SCAN, in Å, from the guest outwards. The interface is normal to z.", "cell": [[9.515, 0.0, 0.0], [4.715, 8.265, 0.0], [0.858, 1.584, 25.104]], "atoms": "C 0.00 0.00 0.00; Si 0.98 1.40 0.71; Si -0.21 1.47 -1.44; Ti -0.12 -1.29 -1.62; Ti -1.73 -1.10 0.51; Ti 1.86 -1.09 0.54; Si 2.37 0.22 -1.59; N 0.38 1.69 2.42; Si -2.55 0.13 -1.61; N -1.27 -1.11 2.57; Al -1.20 0.73 3.00; Si -3.07 1.32 0.74; N 1.93 -1.11 2.60; Si 0.56 -3.41 0.64; Al 0.34 -2.00 3.06; Al 1.99 0.73 3.04; Si 2.15 -2.57 -1.62; Ti 3.53 1.35 0.52; Ti 2.14 2.84 -1.42; Ti 1.03 0.84 -3.64; Si -2.59 -2.61 -1.45; Si -1.36 -0.57 -3.67; Ti -2.59 2.92 -1.30; N -2.80 1.67 2.54; Si 1.10 -1.92 -3.71; Si -2.18 -3.82 0.60; Si -1.32 2.25 -3.61; Si -4.37 -0.66 0.90; N 0.40 -3.84 2.46; Al 0.35 3.51 2.92; Al -2.81 -2.03 3.10; N 3.55 1.69 2.61; Si 3.44 -0.57 -3.64; Ti -1.31 -3.33 -3.59; Al 3.50 -2.03 3.07; N -1.22 0.74 4.92; Si 0.97 3.54 -3.60; Si 4.67 1.45 -1.63; N -4.41 -1.10 2.66; N -2.75 -3.84 2.39; Ti -3.70 0.82 -3.72; Ti -4.96 -1.32 -1.41; N 1.92 0.73 4.95; N 0.35 -2.04 4.96; Si 3.43 2.20 -3.65; Si -3.68 -1.92 -3.61; Al -1.22 -1.11 5.47; Al 0.35 1.67 5.47; Al 3.54 3.49 3.05; Si 1.03 -0.55 -5.78; Al 1.93 -1.11 5.50; Ti -1.32 0.82 -5.76; N 0.32 3.50 4.85; Al 5.10 0.78 3.12; N -2.82 -2.05 4.98; Si -1.27 -1.93 -5.77; Si 4.57 4.01 -1.50; Si 1.09 2.24 -5.76; Al -2.81 1.67 5.48; N 3.52 -2.05 4.96; Si -4.88 -4.05 -1.35; Al 3.50 1.66 5.47; Ti 1.08 -3.31 -5.77; Ti 3.45 0.82 -5.79; Si -1.36 3.56 -5.75; Si -3.71 -0.59 -5.80; N 3.51 3.52 4.94; Si 3.49 -1.94 -5.77; Al -4.42 -1.12 5.49; Al -1.26 4.40 5.52; N 5.12 0.74 5.00; Al 1.90 4.39 5.50; Si -6.37 -3.52 0.52; N -5.97 -3.82 2.34; N 0.34 1.66 7.36; N -1.23 -1.12 7.37; Si 3.38 3.57 -5.76; Ti -3.68 -3.31 -5.76; Si 5.80 3.55 -3.62; N 1.93 -1.13 7.42; Ti -6.05 -3.32 -3.61; Si -0.07 0.18 -7.89; Al -1.24 0.72 7.88; N -2.83 1.67 7.37; Al 6.70 3.51 3.01; Al 1.92 0.73 7.92; Al 0.34 -2.03 8.00; Ti 2.28 -1.20 -7.88; Si -0.13 -2.60 -7.89; N 3.49 1.65 7.36; Si 2.22 1.53 -7.89; Ti -2.47 -1.23 -7.92; Si -2.52 1.48 -7.86; Ti -0.13 2.93 -7.89; Si 5.84 2.23 -5.78; Al -2.83 -2.05 7.89; N -4.43 -1.13 7.38; Al 0.32 3.47 7.98; Al 5.10 4.41 5.53; N -1.27 4.39 7.43; N 1.89 4.37 7.38; Al 3.52 -2.04 8.00; N 6.68 3.51 4.91; Si 2.32 -3.93 -7.85; Si -2.43 -3.93 -7.91; Si 4.69 0.14 -7.92; Al 3.49 3.47 7.95; Al 5.09 0.73 7.86; Ti 4.64 2.91 -7.88; Si -4.88 -2.59 -7.92; N -1.26 0.70 9.74; N 5.09 4.39 7.44; N 1.91 0.72 9.82; Ti -0.08 -1.20 -10.04; Si -0.14 1.54 -10.01; N 0.32 -2.04 9.96; Si 2.34 0.19 -10.03; Si -2.42 0.19 -10.04; N -2.84 -2.07 9.75; N 0.31 3.45 9.88; Al 0.30 1.59 10.40; Al -1.34 -1.09 10.39; Si 2.29 -2.60 -9.99; Ti -2.47 2.92 -9.90; Ti 2.27 2.92 -10.05; Al 1.91 -1.08 10.49; Si -2.51 -2.60 -10.10; Si -0.06 -3.95 -9.99; N 3.51 -2.04 9.95; Al -2.85 1.51 10.38; N 3.47 3.44 9.84; Al 6.67 3.46 8.02; N 5.07 0.71 9.73; Al 3.51 1.60 10.35; Si 4.64 1.53 -10.00; Ti -4.83 -1.21 -10.14; Al -4.34 -1.07 10.38; Al 1.90 4.40 10.41; Al -1.26 4.37 10.54; Si -4.76 -3.94 -10.03; Ti 1.10 0.92 -12.10; Si -1.19 -0.42 -12.24; Si 1.14 -1.98 -12.13; Si -1.36 2.35 -12.10; Al 5.02 4.36 10.50; N 6.64 3.43 9.97; Ti -1.18 -3.25 -12.16; Si 3.32 -0.44 -12.23; Ti -3.65 0.96 -12.11; Si 3.64 2.37 -12.12; Si 1.21 -4.63 -11.99; Si -3.66 -1.81 -12.52; Si -3.68 -4.70 -12.24; Ti -6.03 -3.24 -12.10"}, "notes_on_the_results": {"doubts": ["The clean interface is only metastable. "]}, "run_times": ["relaxations with the learned potential PET-MAD, which propose the guest's sites, 4 runs (96 to 153 atoms): 152 to 482 s each on 16 vCPUs (AMD EPYC).", "r²SCAN relaxation, 16 runs (96 to 154 atoms): 71 to 729 s each on 8 vCPUs (AMD EPYC, Intel Xeon).", "r²SCAN single point, with a search for lower electronic states, in the DFT code, 3 runs (96 to 97 atoms): 318 to 721 s each on 8 vCPUs (AMD EPYC).", "PBEsol stresses of the perfect crystal, for its lattice, in the DFT code (6 atoms): 76 s on 16 vCPUs (AMD EPYC).", "PBEsol single point, with a search for lower electronic states, in the DFT code, 2 runs (96 to 97 atoms): 182 to 259 s each on 8 vCPUs (AMD EPYC).", "RPBE stresses of the perfect crystal, for its lattice, in the DFT code (6 atoms): 59 s on 16 vCPUs (AMD EPYC).", "RPBE single point, with a search for lower electronic states, in the DFT code, 2 runs (96 to 97 atoms): 148 to 255 s each on 8 vCPUs (AMD EPYC).", "r²SCAN single point, with a search for lower electronic states, in the DFT code (153 atoms): 517 s on 16 vCPUs (AMD EPYC).", "r²SCAN single point, with a search for lower electronic states, in the DFT code, 8 runs (153 to 154 atoms): 39 to 124 s each on one H200.", "PBEsol single point, with a search for lower electronic states, in the DFT code, 5 runs (153 to 154 atoms): 21 to 70 s each on one H200.", "RPBE single point, with a search for lower electronic states, in the DFT code, 5 runs (153 to 154 atoms): 19 to 65 s each on one H200.", "r²SCAN relaxation, 16 runs (153 to 154 atoms): 25 to 65 s each on one H200.", "r²SCAN relaxation, 2 runs (153 to 154 atoms): 48 to 56 s each on one H100.", "r²SCAN single point, with a search for lower electronic states, in the DFT code (154 atoms): 94 s on one H100.", "PBEsol single point, with a search for lower electronic states, in the DFT code (154 atoms): 46 s on one H100.", "RPBE single point, with a search for lower electronic states, in the DFT code (154 atoms): 52 s on one H100."]}